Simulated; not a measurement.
{"formula": "Cs5OsO6", "space_group": "C2/m", "property": "relaxed structure and formation energy", "method": {"name": "r²SCAN", "program": "dft", "known_error": "On oxides and halides in our tests, it missed measured formation enthalpies by 0.07 eV per atom and volumes by 1% on average. Its competing phases and elements may have used any of our builds. Put on one zero, their energies agreed within 0.13 meV per atom in nine of ten, but about one magnetic run in fifty ended in another state."}, "notes": ["A learned potential took the relaxation's first steps, and DFT finished it. No distortion of lower symmetry was looked for, except any that an order of spins or orbitals brings, so the crystal may be unstable against one.", "The values with spin–orbit coupling rest on a further run, with no atom moved and the spins started along c. All the others leave it out.", "The hull is built from a list of measured and predicted phases of these elements, in the same method. Most of those were relaxed by a learned potential and then loosely by DFT, which in a few left the potential's cell as it was.", "In our tests the cohesive energies of 22 transition metals missed by 0.4 eV per atom on average, and a compound carries its elements' errors in proportion.", "A label such as Cs1 counts that element's sites, in the structure's order.", "The formation energy is relative to bcc Cs, hcp Os and O₂ molecules.", "Our list of phases has no other structure of this formula, so none was compared.", "Its gap is called direct or indirect in the zone of the magnetic cell, which is twice as large as the crystal's primitive cell and folds its bands.", "Its two gaps alone don't show whether spin–orbit coupling has inverted the bands.", "The magnetic orders were compared without spin–orbit coupling, which is strong on Os, and can change which is lowest.", "r²SCAN can choose the wrong magnetic order, or give one to a crystal that really has none."], "caution": "Some of these results are doubtful; see the notes after them.", "values": {"formation_energy_eV_per_atom": -1.466, "energy_above_hull_meV_per_atom": 2, "cohesive_energy_eV_per_atom": 3.85, "band_gap_eV": 0.13, "gap_is_direct": false, "least_direct_gap_eV": 0.2, "density_g_per_cm3": 5.99, "volume_Å3_per_atom": 21.95, "magnetic_order": "antiferromagnetic", "kind_of_order_is_decided_in_this_method": true, "net_moment_μB_per_formula_unit": 0.0, "formation_energy_with_spin_orbit_eV_per_atom": -1.471, "band_gap_with_spin_orbit_eV": 0.08, "dimensions_of_bonding": 3, "is_polar": false, "nearest_neighbours_Å": {"Os–O": 1.9, "Cs–O": 2.83}, "neighbours": {"Cs1": "6 O (4 at 2.89 and 2 at 3.67 Å) [4 more O at 4.33 to 4.36 Å]", "Cs2": "6 O (2 at 2.83, 2 at 2.89 and 2 at 3.74 Å) [4 more O at 4.29 to 4.35 Å]", "Cs3": "6 O (2 at 2.98, 2 at 2.99 and 2 at 3.00 Å)", "Os": "6 O (4 at 1.90 and 2 at 1.94 Å) [OsO₆ octahedron]", "O1": "1 Os at 1.94 Å and 5 Cs (2 at 2.83, 2 at 3.00 and 1 at 3.67 Å)", "O2": "1 Os at 1.90 Å and 5 Cs (4 at 2.89 to 2.99 and 1 at 3.74 Å)"}, "shortest_distances_of_other_pairs_Å": {"Cs–Os": 3.88, "Cs–Cs": 3.89}, "lowest_mixture_of_other_formulas": [{"formula": "Cs3OsO5", "space_group": "Cmcm", "share_of_atoms": 0.75, "formation_energy_eV_per_atom": -1.586, "structure_is_by_analogy": true}, {"formula": "Cs2O", "space_group": "R-3m", "share_of_atoms": 0.25, "formation_energy_eV_per_atom": -1.115, "structure_is_from": "the Materials Project"}], "energy_above_that_mixture_meV_per_atom": 2}, "structure": {"cell": {"a": 6.956, "b": 12.065, "c": 6.699, "beta": 110.47}, "sites": [["Cs", "2a", 0, 0, 0], ["Cs", "4g", 0, 0.3374, 0], ["Cs", "4h", 0, 0.1676, 0.5], ["Os", "2d", 0, 0.5, 0.5], ["O", "4i", 0.3351, 0, 0.6805], ["O", "8j", 0.1701, 0.3885, 0.6734]], "relaxed_in": "r²SCAN", "before_relaxation": {"source": "a calculated one, made by putting other elements into a structure from the Materials Project or the Crystallography Open Database and relaxing it with the learned potential PET-OMat", "space_group": "C2/m", "cell": {"a": 7.047, "b": 12.218, "c": 6.832, "beta": 109.98}, "sites": [["Cs", "2a", 0, 0, 0], ["Cs", "4g", 0, 0.341, 0], ["Cs", "4h", 0, 0.1676, 0.5], ["Os", "2d", 0, 0.5, 0.5], ["O", "4i", 0.3339, 0, 0.678], ["O", "8j", 0.1709, 0.3887, 0.6741]]}}, "notes_on_the_results": {"notes": ["The relaxed crystal is itself among the listed phases, one built by analogy with a form of Na₅OsO₆.", "Without a U, the gap in r²SCAN of a compound with moments on an open d shell can be several times too narrow."]}, "run_times": {"relaxation_and_ground_state": ["The learned potential PET-MAD, first guess at the structure, which DFT may not use (12 atoms): 12 s on 4 vCPUs (Intel Xeon).", "r²SCAN single point, 2 runs (12 atoms): 16 s (5×5×5 k-mesh, light settings) and 21 s (36 k-points, spin-polarised) on 4 vCPUs (Intel Xeon).", "r²SCAN single point, 13 runs (spin-polarised): from 12 s (12 atoms, 5×5×5 k-mesh, light settings) to 50 s (24 atoms, 75 k-points, light settings) on 16 vCPUs, summing to 4.9 min.", "r²SCAN relaxation (12 atoms, 135 k-points, spin-polarised, 5 steps): 17 s on 16 vCPUs (AMD EPYC).", "r²SCAN single point with band energies, 3 runs (24 atoms, spin-polarised): from 32 s (24 k-points, bands at 13 k-points) to 2.3 min (168 k-points, bands at 155 k-points) on 16 vCPUs, summing to 3.6 min.", "r²SCAN+SOC single point with band energies, 2 runs (24 atoms, 24 k-points): 1.9 min (with a search for the band edges over many further k-points) and 2.4 min (bands at 13 k-points) on 16 vCPUs (Intel Xeon).", "Together these used 3.5 vCPU-hours."]}}